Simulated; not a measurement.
{"formula": "La3SnO", "space_group": "Imm2", "property": "magnetic moments under pressure", "method": {"name": "r²SCAN+rVV10, from cells of slightly less and more volume with the shape and atoms relaxed, at 0 K", "program": "dft", "known_error": "In our tests of r²SCAN on three strongly magnetic metals, the net moment's fall with pressure was within 12% of the measured one in two of them, but three times too small in YFe₂, and in 29 crystals whose d ln m/d ln V was 1 or more, another meta-GGA found no magnetic order in half, and typically differed by a factor of two in the rest."}, "notes": ["The values leave out spin–orbit coupling."], "caution": "The crystal's structure or ground state is in some doubt; see the notes after the results.", "values": {"log_moment_slope_with_log_volume": null, "hydrostatic_bulk_modulus_GPa": 54.6}, "structure": {"cell": {"a": 4.325, "b": 5.219, "c": 12.352}, "sites": [["La", "2a", 0, 0, 0], ["La", "2a", 0, 0, 0.4246], ["La", "2b", 0, 0.5, 0.2048], ["Sn", "2b", 0, 0.5, 0.7055], ["O", "2b", 0, 0.5, 0.0114]], "relaxed_in": "r²SCAN+rVV10", "starting_structure": "a calculated one from the Alexandria database"}, "ground_state": {"method": "r²SCAN+rVV10", "program": "dft", "energy_above_hull_meV_per_atom": 86, "magnetic_order": "ferromagnetic", "kind_of_order_is_decided_in_this_method": false}, "notes_on_the_results": {"notes": ["With 2% less and more volume (steps of 0.02 in ln V), and the shape and atoms relaxed, in the same magnetic order, the pressure changes by +1.12 and −1.06 GPa, which is a bulk modulus of 54.6 GPa. Each 1% of volume changes a by 0.06%, b by 0.38% and c by 0.56%.", "The moments are too weak for a slope, at 0.044 μB per atom. From the squeezed cell to the stretched one, the integral of the spin density's size is 0.039, 0.044 and 0.041 μB per atom.", "The remaining notes are on the crystal's structure and ground state.", "The crystal lies 86 meV per atom above another structure of this formula, one from Alexandria in space group Pm-3m.", "DFT often gives a metal weak moments that the real one lacks, so this one's may not be real."]}, "run_times": {"this_property": ["r²SCAN+rVV10 relaxation in a fixed cell, 6 runs (5 atoms, 648 k-points, spin-polarised): from 19 s (1 step) to 77 s (4 steps) on 16 vCPUs, summing to 3.9 min."]}}